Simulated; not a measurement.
{"formula": "BeGeAs2", "space_group": "I-42d", "property": "point defect", "of": {"defect": "Al on Be's site"}, "method": {"name": "r²SCAN supercell at one k-point, searched from several starting structures in PBEsol, corrected for its size, and set against HSE06's band edges", "program": "VASP 6.6.1, with our DFT code for the band edges and the permittivity, and pydefect 0.10.1 for the correction", "known_error": "Twenty donors' levels were 0.15 eV from measured ones on average, but the seven deeper than 0.1 eV were 0.4 off and the worst 1.4; formation energies were 0.5 eV off for Schottky and Frenkel pairs, nearly all in halides, and a like calculation of neutral oxygen vacancies was 0.8 eV off."}, "notes": ["Charges from +1 to −1 were calculated, in a supercell of 48 atoms whose images lie 10.1 Å apart. There, at one mean-value k-point, away from Γ, VASP relaxed seven defect structures with PBEsol, and then, with r²SCAN, the best at each charge that the defect held. A relaxation stops, often at its first step in the second functional, once it is predicted to gain under 4 meV more in the first or 8 meV in the second, and that gain is counted. One that runs out of steps may have up to 50 meV left. The size correction (after Kumagai and Oba) uses a static permittivity of 12.1 to 12.3 by axis.", "Only the nearest neighbours are listed, so longer bonds may be left out."], "caution": "Some of these results are doubtful; see the notes after them.", "values": {"host_band_gap_eV": 1.3, "stable_charges": [1, 0], "transition_levels": [{"charges": "+1/0", "above_valence_band_eV": 1.26, "below_conduction_band_eV": 0.03, "kind": "shallow donor"}], "formation_energy_with_fermi_level_at_valence_band_top_eV": {"+1": -0.06, "0": 1.2}, "formation_energy_with_fermi_level_in_mid_gap_eV": 0.59, "growth_for_these_energies": {"favours_the_defect": "most", "chemical_potentials_from_elements_at_0_K_eV": {"Al": -1.18, "Be": -0.79}, "in_equilibrium_with": ["solid AlAs from the Materials Project", "solid GeAs from the Materials Project"]}}, "structure": {"cell": {"a": 5.4, "c": 10.849}, "sites": [["Be", "4a", 0, 0, 0], ["Ge", "4b", 0, 0, 0.5], ["As", "8d", 0.2217, 0.25, 0.125]], "relaxed_in": "r²SCAN", "starting_structure": "a calculated one from the Materials Project"}, "ground_state": {"method": "r²SCAN", "program": "our DFT code", "energy_above_hull_meV_per_atom": 0, "magnetic_order": "none"}, "notes_on_the_results": {"notes": ["Aligned by the mean electrostatic potential, HSE06's valence-band top lies 0.19 eV below r²SCAN's, and its conduction-band bottom 0.18 eV above r²SCAN's, whose gap is 0.92 eV with the supercell's settings. Unless it is said below, a deep level stays put while those edges move, so its depth changes by that edge's shift.", "The level (+1/0) is shallow: no deeper state of its electron was found by a search that began in PBEsol, and a hydrogen-like model with a calculated band mass of 0.36 free-electron masses binds it by roughly 0.033 eV.", "At a charge of +1, it has 4 As at 2.41 Å, where Be had 4 As at 2.26 Å.", "At a charge of −1 the extra electrons spread widely from each of the search's usual starting structures that settled in PBEsol, whose conduction band lies too low. So three distorted starting structures were relaxed again at a k-point where that band lies 0.44 eV higher. None gave a settled structure with those electrons localised in the gap. A DX centre isn't ruled out.", "With the Fermi level less than 0.06 eV above the valence-band top its energy is below zero, so it would form until it had pushed the Fermi level back.", "The remaining notes are on the crystal's structure and ground state.", "At its size, the gap in r²SCAN is typically 20 to 40% too narrow, by our tests, and can be under half the real one."]}, "run_times": {"this_property": ["Our DFT code, r²SCAN single point (8 atoms, 75 k-points): 8 s on 4 vCPUs (AMD EPYC).", "Our DFT code, HSE06 single point with band energies (8 atoms, 5×5×5 k-mesh, bands at 4 k-points): 63 s on 16 vCPUs (AMD EPYC).", "Our DFT code, r²SCAN single point with band energies (8 atoms, 147 k-points, bands at 4 k-points): 8 s on 4 vCPUs (AMD EPYC).", "Our DFT code, r²SCAN DFPT Γ-point phonons, permittivity and Born charges with their ground state (8 atoms, 147 k-points, 8×8×8 k-mesh for the density and further k-points of its own for the field's response): 3.5 min on 4 vCPUs (Intel Xeon 6975P-C).", "pydefect, finite-size charge corrections, 6 runs: 2 s each on 4 vCPUs (Intel Xeon), summing to 12 s.", "Its runs, timed or not, include those on the perfect crystal, and any on an element, but not those behind its hull of competing phases."]}}